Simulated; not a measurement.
{"formula": "LiBa3Ru2O9", "space_group": "Cmcm", "property": "surface energy and band edges", "of": {"face": "(0 1 0)", "termination": "Ba, with half a plane of Li2O2 at 0.15 Å and 4 O at 0.93 Å beneath it as cut"}, "method": {"name": "r²SCAN on a slab, with HSE06 for the band edges that are marked so", "program": "dft", "known_error": "Magnets with a gap are untested, and on ten faces of other crystals ionisation energies were on average 0.8 eV too low in r²SCAN and 0.4 eV off in HSE06, and up to 1.7 and 1.1 too low."}, "notes": ["The slab was started in the crystal's magnetic order, and no other was tried at the face.", "The band edges given are the crystal's own.", "The surface stress is rough: in our test on one face of a metal, it went from 0.8 to 1.9 N/m with the mesh and the thickness.", "The moments are sizes, for each element's outermost atoms, however deep those lie. Each is within a sphere whose radius is about 0.4 of its atom's shortest bond, so a change in that bond at the face changes the value by that alone.", "The cut isn't flat, but goes round some atoms.", "The cut breaks 24.5 Ba–O (2.88 to 2.93 Å) and 7.4 Li–O (2.08 to 2.20 Å) bonds per nm², for the two new faces together.", "The slab's atoms weren't shaken in DFT, so any distortion that orders the orbitals at the face may have been missed. In our tests with a U on six faces whose ions have a choice of orbitals, shaking lowered two surface energies, by 12 and 23%.", "The slab is bare and stoichiometric. A learned potential (PET-OMat) chose its cut and starting positions, from which r²SCAN relaxed it, with its middle held. A reconstruction may have been missed.", "The remaining notes are on the crystal's structure and ground state.", "r²SCAN can choose the wrong magnetic order, or give one to a crystal that really has none."], "caution": "Some of these results are doubtful; see the notes after them.", "structure": {"cell": {"a": 5.774, "b": 10.067, "c": 14.117}, "sites": [["Li", "4a", 0, 0, 0], ["Ba", "4c", 0, 0.0129, 0.25], ["Ba", "8f", 0, 0.325, 0.5905], ["Ru", "8f", 0, 0.3452, 0.1514], ["O", "4c", 0, 0.4952, 0.25], ["O", "8f", 0, 0.1854, 0.083], ["O", "8g", 0.2212, 0.2692, 0.25], ["O", "16h", 0.2418, 0.4207, 0.0856]], "relaxed_in": "r²SCAN", "starting_structure": "a measured one from the Crystallography Open Database", "slab": {"atoms": 180, "thickness_A": 30.2, "surface_cell": {"a": 5.77, "b": 14.12, "gamma": 90.0}}}, "values": {"surface_energy_J_per_m2": 0.67, "ionisation_energy_eV": 3.89, "electron_affinity_eV": 3.71, "ionisation_energy_hse06_eV": 4.86, "electron_affinity_hse06_eV": 4.33, "work_function_eV": 3.8, "gap_at_face_eV": 0.0, "tensile_surface_stress_averaged_over_directions_N_per_m": 0.5, "outer_atoms_move_out_from_slab_middle_A": {"Ba": -0.23}, "moment_within_spheres_of_topmost_atoms_μB": {"Ru": {"least": 0.78, "greatest": 1.31}}, "their_moment_within_spheres_in_the_crystal_μB": {"Ru": 1.13}}, "ground_state": {"method": "r²SCAN", "program": "dft", "energy_above_hull_meV_per_atom": 0, "magnetic_order": "antiferromagnetic", "kind_of_order_is_decided_in_this_method": false}, "notes_on_the_results": {"notes": ["The slab has no gap. That may be because its faces have states of their own, but also because its d or f electrons have filled other orbitals than in the crystal, so all its values are doubtful.", "HSE06 was run on a mesh that is coarse for a slab with no gap, so its band edges are less sure.", "The remaining notes are on the crystal's structure and ground state.", "The crystal's relaxation began in space group P6_3/mmc with 30 atoms in the primitive cell, and didn't keep that symmetry.", "The magnetic order is undecided, since the states that were compared may fill their orbitals differently.", "Against the structure on which the magnetic orders were first compared, the lowest one's relaxation shifts atoms by up to 0.13 Å.", "Without a U, the gap in r²SCAN of a compound with moments on an open d shell can be several times too narrow.", "The ground state leaves out spin–orbit coupling, which is strong on Ru, and can change or remove the moments, and with them the order and any gap."]}, "run_times": {"this_property": ["The learned potential PET-OMat, first guess at the structure, which DFT may not use (60 atoms): 18 s on 4 vCPUs (AMD EPYC).", "The learned potential PET-OMat, screening and relaxations of candidate slabs, 6 runs: from 12 s (at most 96 atoms) to 17 min (at most 200 atoms, 9 faces) on 16 vCPUs, summing to 28 min.", "r²SCAN single point, 11 runs (spin-polarised): from 23 s (60 atoms, 45 k-points) to 28 min (120 atoms, 60 k-points, cell with vacuum) on 16 vCPUs, summing to 83 min.", "r²SCAN single point, 4 runs (60 atoms, spin-polarised): from 7 s (300 k-points) to 11 s (60 k-points, cell with vacuum) on one H100 GPU, summing to 35 s.", "r²SCAN single point, 4 runs (spin-polarised, cell with vacuum): from 26 min (180 atoms, 40 k-points) to 61 min (240 atoms, 20 k-points) on 32 vCPUs (Intel Xeon), summing to 2.4 h.", "r²SCAN relaxation in a fixed cell, 9 runs (spin-polarised, cell with vacuum): from 83 s (60 atoms, 12 k-points, 9 steps) to 18 min (120 atoms, 28 k-points, 9 steps) on 16 vCPUs, summing to 88 min.", "r²SCAN relaxation in a fixed cell, 3 runs (spin-polarised, cell with vacuum): from 14 min (180 atoms, 21 k-points, 7 steps) to 58 min (240 atoms, 12 k-points, 8 steps) on 32 vCPUs (Intel Xeon), summing to 1.8 h.", "r²SCAN single point with band energies, 4 runs (spin-polarised): from 20 s (60 atoms, 8 k-points, bands at 1 k-point) to 15 min (120 atoms, 60 k-points, bands at 18 k-points, cell with vacuum) on 16 vCPUs (AMD EPYC), summing to 29 min.", "HSE06 single point with band energies, 3 runs (60 atoms, 8 k-points, spin-polarised): from 40 s (bands at 3 k-points) to 1.7 min (bands at 4 k-points) on 32 vCPUs (AMD EPYC), summing to 3.7 min.", "PBEsol+U single point, 6 runs (60 atoms, 4 k-points, spin-polarised): 19 to 31 s each on 4 vCPUs (AMD EPYC), summing to 2.5 min.", "PBEsol+U search for the lowest filling of the orbitals (60 atoms, 4 k-points, spin-polarised, light settings): 3.2 min on 16 vCPUs (AMD EPYC).", "HSE06 single point, 2 runs (60 atoms, 8 k-points, spin-polarised, cell with vacuum): 11 to 22 min each on 16 vCPUs.", "HSE06 single point (120 atoms, 8 k-points, spin-polarised, cell with vacuum): 51 min on 32 vCPUs (Intel Xeon).", "Together these used 232 vCPU-hours and 35 s of an H100.", "These runs were for 4 cuts of its faces together."]}}